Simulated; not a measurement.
{"formula": "LuMg2Cr3S8", "space_group": "R-3m", "property": "magnetic ground state among collinear orders", "method": {"name": "r²SCAN", "program": "dft", "known_error": "On insulators without a U in our tests, it told rightly whether a magnet has a net moment or is an antiferromagnet in 124 of 135, missed measured ordered moments by 0.4 μB on average, and gave an order to 9 of 22 that really have none. Its competing phases and elements may have used any of our builds. Put on one zero, their energies agreed within 0.13 meV per atom in nine of ten, but about one magnetic run in fifty ended in another state."}, "notes": ["The moments are spins alone, and a site's is that within a sphere whose radius is about 0.4 of its atom's shortest bond.", "A label such as S1 counts that element's sites, in the structure's order."], "caution": "Some of these results are doubtful; see the notes after them.", "structure": {"cell": {"a": 7.309, "c": 18.107}, "sites": [["Lu", "3a", 0, 0, 0], ["Mg", "6c", 0, 0, 0.3755], ["Cr", "9d", 0.5, 0, 0.5], ["S", "6c", 0, 0, 0.2374], ["S", "18h", 0.1573, 0.8427, 0.0944]], "relaxed_in": "r²SCAN", "starting_structure": "a calculated one from the Materials Project"}, "values": {"magnetic_order": "antiferromagnetic", "kind_of_order_is_decided_in_this_method": true, "net_moment_μB_per_formula_unit": 0.0, "site_moments_μB": {"Cr": [2.8, -2.8], "S1": [0.08, -0.08], "S2": [0.04, -0.04]}, "list_of_orders": [{"order": "the ground state's order (spins opposed in none of the Cr–Cr pairs at 3.65 Å, none at 6.33 Å and all at 6.39 Å)", "energy_meV_per_magnetic_atom": -2.9}, {"order": "parallel spins", "energy_meV_per_magnetic_atom": 0}, {"order": "spins opposed in 1/3 of the Cr–Cr pairs at 3.65 Å, 2/3 at 6.33 Å and 1/3 at 6.39 Å", "energy_meV_per_magnetic_atom": 7.8}, {"order": "spins opposed in 2/3 of the Cr–Cr pairs at 3.65 Å, 1/3 at 6.33 Å and 1/3 at 6.39 Å", "energy_meV_per_magnetic_atom": 19.9}]}, "ground_state": {"method": "r²SCAN", "program": "dft", "energy_above_hull_meV_per_atom": 37}, "notes_on_the_results": {"notes": ["By their coarse meshes of k-points, the list's energies can be several meV off.", "Spins are parallel out to 6.33 Å, and opposed in all of the Cr–Cr pairs at 6.39 Å and in none at 7.31 Å. The spins form alternating (001) layers, 6.0 Å apart.", "This is the lowest state found from eight collinear starts. The list's distances and energies, per Cr, are from rougher runs with fewer k-points, on the structure relaxed from parallel spins. With the full k-points, and relaxed only where that promised a gain, this state lies 2.9 meV per Cr below parallel spins. Relaxing this order promised next to no gain, so its structure is the one to which the parallel start relaxed. The list leaves out further states, from +21 up.", "Without a U, the gap in r²SCAN of a compound with moments on an open d shell can be several times too narrow."]}}